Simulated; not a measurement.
{"formula": "MnCu2Zn", "space_group": "Pmn2_1", "property": "relaxed structure and formation energy", "method": {"name": "r²SCAN", "program": "dft", "known_error": "On magnetic metals in our tests, it missed measured formation enthalpies by 0.08 eV per atom and volumes by 2% on average. Its competing phases and elements may have used any of our builds. Put on one zero, their energies agreed within 0.13 meV per atom in nine of ten, but about one magnetic run in fifty ended in another state."}, "notes": ["A learned potential took the relaxation's first steps, and DFT finished it. No distortion of lower symmetry was looked for, except any that an order of spins or orbitals brings, so the crystal may be unstable against one.", "The hull is built from a list of measured and predicted phases of these elements, in the same method. Most of those were relaxed by a learned potential and then loosely by DFT, which in a few left the potential's cell as it was.", "In our tests the cohesive energies of 22 transition metals missed by 0.4 eV per atom on average, and a compound carries its elements' errors in proportion.", "The states at the Fermi level are averaged over about 0.1 eV.", "A label such as Cu1 counts that element's sites, in the structure's order.", "The crystal's structure is within 0.1 Å of space group Imm2.", "The formation energy is relative to antiferromagnetic δ-Mn (lower in r²SCAN than its usual form), fcc Cu and hcp Zn.", "A non-collinear magnetic order, of which none was calculated, may be lower.", "r²SCAN can give a metal moments that are too large, or that the real one lacks, and can choose the wrong order."], "caution": "Some of these results are doubtful; see the notes after them.", "values": {"formation_energy_eV_per_atom": -0.07, "energy_above_hull_meV_per_atom": 34, "cohesive_energy_eV_per_atom": 3.19, "band_gap_eV": 0.0, "states_at_fermi_level_per_eV_per_atom": 0.32, "unenhanced_sommerfeld_coefficient_mJ_per_K2_per_mol_of_atoms": 0.74, "density_g_per_cm3": 8.02, "volume_Å3_per_atom": 12.81, "magnetic_order": "antiferromagnetic", "kind_of_order_is_decided_in_this_method": true, "net_moment_μB_per_formula_unit": 0.0, "dimensions_of_bonding": 3, "is_polar": true, "nearest_neighbours_Å": {"Cu–Zn": 2.58, "Cu–Cu": 2.59, "Mn–Cu": 2.59}, "neighbours": {"Mn": "8 Cu at 2.59 to 2.69 Å and 4 Zn (2 at 2.61 and 2 at 2.66 Å) [cuboctahedron]", "Cu1": "4 Zn (2 at 2.58, 1 at 2.67 and 1 at 2.71 Å), 4 Cu (2 at 2.59, 1 at 2.68 and 1 at 2.69 Å) and 4 Mn (2 at 2.60 and 2 at 2.63 Å) [cuboctahedron]", "Cu2": "4 Cu (2 at 2.59, 1 at 2.68 and 1 at 2.69 Å), 4 Mn (2 at 2.59, 1 at 2.66 and 1 at 2.69 Å) and 4 Zn (2 at 2.61 and 2 at 2.62 Å) [cuboctahedron]", "Zn": "8 Cu at 2.58 to 2.71 Å and 4 Mn (2 at 2.61 and 2 at 2.66 Å) [cuboctahedron]"}, "shortest_distances_of_other_pairs_Å": {"Mn–Mn": 3.58, "Zn–Zn": 3.58}, "lowest_mixture_of_other_formulas": [{"formula": "Mn2Cu", "space_group": "I4/mmm", "share_of_atoms": 0.375, "formation_energy_eV_per_atom": -0.118, "structure_is_from": "our own calculations"}, {"formula": "Cu3Zn", "space_group": "Pm-3m", "share_of_atoms": 0.368, "formation_energy_eV_per_atom": -0.076, "structure_is_by_analogy": true}, {"formula": "Cu5Zn8", "space_group": "I-43m", "share_of_atoms": 0.257, "formation_energy_eV_per_atom": -0.126, "structure_is_from": "the Materials Project"}], "energy_above_that_mixture_meV_per_atom": 34}, "structure": {"cell": {"a": 3.577, "b": 3.815, "c": 7.508}, "sites": [["Mn", "2a", 0, 0.2481, 0], ["Cu", "2a", 0, 0.2567, 0.4988], ["Cu", "2a", 0, 0.754, 0.7503], ["Zn", "2a", 0, 0.7495, 0.2471]], "relaxed_in": "r²SCAN", "before_relaxation": {"source": "a calculated one from the Alexandria database", "space_group": "I-4m2", "cell": {"a": 3.835, "c": 7.061}, "sites": [["Mn", "2a", 0, 0, 0], ["Cu", "2b", 0, 0, 0.5], ["Cu", "2c", 0, 0.5, 0.25], ["Zn", "2d", 0, 0.5, 0.75]]}}, "notes_on_the_results": {"notes": ["The crystal's relaxation began in space group I-4m2 with 4 atoms in the primitive cell, and didn't keep that symmetry.", "Another structure of this formula, one built by analogy with a form of MnAu₂Zn, in space group Fm-3m, lies 8 meV per atom below the crystal. That structure has a formation energy of −0.078 eV per atom and 12.8 Å³ per atom, and is listed with 4 atoms in its primitive cell. On its own mesh of k-points, that structure's gap is zero in r²SCAN.", "Against the structure on which the magnetic orders were first compared, the lowest one's relaxation strains the crystal by up to 4.8%."]}, "run_times": {"relaxation_and_ground_state": ["The learned potential PET-OMat, first guess at the structure, which DFT may not use (4 atoms): 10 s on 4 vCPUs (AMD EPYC).", "r²SCAN single point, 6 runs (spin-polarised): from 10 s (4 atoms, 200 k-points) to 36 s (8 atoms, 432 k-points, light settings) on 4 vCPUs (Intel Xeon), summing to 1.9 min.", "r²SCAN single point, 7 runs (spin-polarised): from 16 s (8 atoms, 512 k-points, light settings) to 66 s (8 atoms, 2,400 k-points) on 16 vCPUs (Intel Xeon), summing to 3.3 min.", "r²SCAN relaxation (4 atoms, 800 k-points, spin-polarised, 7 steps): 40 s on 4 vCPUs (Intel Xeon).", "r²SCAN relaxation, 6 runs (spin-polarised): from 24 s (8 atoms, 400 k-points, 6 steps) to 1.8 min (8 atoms, 2,400 k-points, 5 steps) on 16 vCPUs (Intel Xeon), summing to 4.5 min.", "r²SCAN single point with band energies (16 atoms, 440 k-points, bands at 195 k-points, spin-polarised): 70 s on 16 vCPUs (Intel Xeon).", "Together these used 2.6 vCPU-hours."]}}